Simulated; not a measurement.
{"formula": "Sc11Pd4Ag9", "space_group": "Cmmm", "property": "plasma frequency and Fermi velocity", "method": {"name": "r²SCAN", "program": "The DFT code and BoltzTraP2 26.3.1", "known_error": "In our tests on 28 metals, its plasma frequencies missed the measured ones by 13% in the median and were mostly too high, most of all in the magnets Fe and FeSn, at 1.7 and 2.6 times the measured."}, "notes": ["BoltzTraP2 interpolated the bands from 3912 irreducible k-points. The sums over the Fermi surface are at 300 K, without spin–orbit coupling. The plasma frequency is Drude's, unscreened. All electrons are taken to have one mean free path λ, which isn't calculated. Correlations that make electrons heavier are left out."], "structure": {"cell": {"a": 13.605, "b": 20.452, "c": 3.32}, "sites": [["Sc", "2a", 0, 0, 0], ["Sc", "4g", 0.2813, 0, 0], ["Sc", "4i", 0, 0.166, 0], ["Sc", "4i", 0, 0.362, 0], ["Sc", "8p", 0.2419, 0.1711, 0], ["Pd", "8q", 0.1502, 0.403, 0.5], ["Ag", "2c", 0.5, 0, 0.5], ["Ag", "8q", 0.1092, 0.2599, 0.5], ["Ag", "8q", 0.1316, 0.0767, 0.5]], "relaxed_in": "r²SCAN", "starting_structure": "a calculated one from the Alexandria database"}, "values": {"plasma_frequency_eV": 3.65, "rms_fermi_velocity_1e5_m_per_s": 3.75, "resistivity_times_mean_free_path_1e-16_ohm_m2": 15.1, "lowest_plasma_frequency_eV": 3.18, "highest_plasma_frequency_eV": 4.12, "resistivity_times_mean_free_path_along_best_axis_1e-16_ohm_m2": 12.9, "resistivity_times_mean_free_path_along_worst_axis_1e-16_ohm_m2": 18.6}, "ground_state": {"method": "r²SCAN", "program": "dft", "energy_above_hull_meV_per_atom": 33, "magnetic_order": "none"}, "notes_on_the_results": {"notes": ["The plasma frequency is 4.12 eV along c, 3.59 along a and 3.18 along b, with a root mean square of 3.65. On their own k-mesh, these sums have 0.70 states per eV and atom at the Fermi level.", "The resistivity times λ is 12.9 × 10⁻¹⁶ Ω m² along c, 14.9 along a and 18.6 along b, with a harmonic mean of 15.1."]}, "run_times": {"this_property": ["r²SCAN single point with band energies, 20 runs (24 atoms, 108 k-points): from 33 s (bands at 36 k-points) to 3.9 min (bands at 320 k-points) on 16 vCPUs (Intel Xeon), summing to 47 min.", "BoltzTraP2, band interpolation and Boltzmann transport, 5 runs (24 atoms, 17 bands): from 3 s (36 irreducible k-points) to 12 s (1,419 irreducible k-points) on 4 vCPUs, summing to 34 s.", "BoltzTraP2, band interpolation and Boltzmann transport (24 atoms, 17 bands, 3,912 irreducible k-points): 79 s on 32 vCPUs (AMD EPYC).", "Together these used 13 vCPU-hours."]}}